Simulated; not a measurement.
{"formula": "La2BiAsO6", "space_group": "Cmc2_1", "property": "spin–orbit splittings at the band edges", "method": {"name": "r²SCAN with spin–orbit coupling", "program": "dft", "known_error": "In our tests on 11 semiconductors with no atom heavier than tellurium, r²SCAN's split-off energies were typically 5% under the measured ones (in Carrier and Wei, arXiv:cond-mat/0403409), while its gaps are usually too narrow, and its spin splittings have had only one test against measurement (Sakano et al., arXiv:1205.3005)."}, "notes": ["The bands, and so the gap, were made self-consistent with spin–orbit coupling, with no atom moved.", "Coordinates of k are in the reciprocal axes of the conventional cell.", "The remaining notes are on the crystal's structure and ground state.", "With spin–orbit coupling a gap in r²SCAN is usually too narrow, so it needn't be nearer the real one than the gap without."], "structure": {"cell": {"a": 9.346, "b": 11.595, "c": 6.22}, "sites": [["La", "8b", 0.2, 0.1126, 0], ["Bi", "4a", 0, 0.4023, 0.004], ["As", "4a", 0, 0.17, 0.4378], ["O", "4a", 0, 0.0457, 0.2578], ["O", "4a", 0, 0.2281, 0.8979], ["O", "8b", 0.1458, 0.2492, 0.3253], ["O", "8b", 0.1681, 0.4697, 0.7921]], "relaxed_in": "r²SCAN", "starting_structure": "a calculated one from the Open Quantum Materials Database"}, "values": {"r²SCAN_gap_without_the_coupling_eV": 2.76, "r²SCAN_gap_with_the_coupling_eV": 2.59, "valence_top_at": "near k = (0.17, 0, 0)", "conduction_bottom_at": "zone-boundary point k = (0, 1, 0)", "valence_spin_splitting_meV": 9, "valence_spin_splitting_coefficient_α_eV_Å": 0.08, "conduction_spin_splitting_meV": 0, "conduction_spin_splitting_coefficient_α_eV_Å": 0.09}, "ground_state": {"method": "r²SCAN", "program": "dft", "energy_above_hull_meV_per_atom": 114, "magnetic_order": "none"}, "notes_on_the_results": {"notes": ["Without the coupling, neither edge is a threefold level that lies clear of the other bands, so no split-off energy is given.", "Spins at the valence edge: the band's two branches lie 9.3 meV apart. The edge lies 0.112 Å⁻¹ from Γ, where time reversal makes them meet, and 5.6 meV higher than the band there. Near Γ they part by 2αk, with a linear coefficient α of 0.08 eV Å along [0 1 0], under 0.05 along [1 0 0], and next to nothing at right angles to both. The spins turn the opposite way to k as k goes round the point, in Dresselhaus's pattern. Their component along any one axis makes up at most 75% of their squared length, with each direction of k weighted by its splitting squared. Rashba's pattern makes up 6% of the spins' squared length, with the same weights.", "Spins at the conduction edge: the band's two branches lie within 1 meV of each other. Near the zone-boundary point k = (0, 1, 0) they part by 2αk, with a linear coefficient α of 0.09 eV Å along [1 0 0], 0.06 along [0 1 0], and next to nothing at right angles to both. The spins turn the opposite way to k as k goes round the point, in Dresselhaus's pattern. Their component along any one axis makes up at most 79% of their squared length, with each direction of k weighted by its splitting squared. But the spin–orbit field that splits the branches keeps less to one axis than the spins do, since they follow it more fully along some axes than along others. The field's share, which is the largest α² over the sum of α² along α's three principal axes, is 75%, and counts as the overall share. Rashba's pattern makes up 9% of the spins' squared length, with the same weights.", "The remaining notes are on the crystal's structure and ground state.", "Without spin–orbit coupling, a wide gap in r²SCAN of an oxide of Bi is typically within about 10% of the measured edge of absorption."]}, "run_times": {"this_property": ["r²SCAN+SOC single point with band energies (20 atoms, 36 k-points, with a search for the band edges over many further k-points): 91 s on 16 vCPUs (AMD EPYC)."]}}